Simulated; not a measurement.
{"formula": "Sc2Te", "space_group": "Immm", "property": "magnetic moments under pressure", "method": {"name": "r²SCAN, from cells of slightly less and more volume with the shape and atoms relaxed, at 0 K", "program": "dft", "known_error": "In our tests of r²SCAN on three strongly magnetic metals, the net moment's fall with pressure was within 12% of the measured one in two of them, but three times too small in YFe₂, and in 29 crystals whose d ln m/d ln V was 1 or more, another meta-GGA found no magnetic order in half, and typically differed by a factor of two in the rest."}, "notes": ["The values leave out spin–orbit coupling.", "The remaining notes are on the crystal's structure and ground state.", "r²SCAN can give a metal moments that are too large, or that the real one lacks, and can choose the wrong order."], "caution": "The crystal's structure or ground state is in some doubt; see the notes after the results.", "values": {"log_moment_slope_with_log_volume": 0.95, "hydrostatic_bulk_modulus_GPa": 68.3}, "structure": {"cell": {"a": 3.748, "b": 5.947, "c": 13.01}, "sites": [["Sc", "4g", 0, 0.2584, 0], ["Sc", "4i", 0, 0, 0.3203], ["Te", "4j", 0.5, 0, 0.1439]], "relaxed_in": "r²SCAN", "starting_structure": "a calculated one from the Alexandria database"}, "ground_state": {"method": "r²SCAN", "program": "dft", "energy_above_hull_meV_per_atom": 54, "magnetic_order": "antiferromagnetic"}, "notes_on_the_results": {"notes": ["With 2% less and more volume (steps of 0.02 in ln V), and the shape and atoms relaxed, in the same magnetic order, the pressure changes by +1.42 and −1.31 GPa, which is a bulk modulus of 68.3 GPa. Each 1% of volume changes a by 0.36%, b by 0.34% and c by 0.30%.", "The integral of the spin density's size, which is 0.25 μB per atom, changes by −1.94% when squeezed and by +1.87% when stretched, so d ln m/d ln V is 0.95.", "The remaining notes are on the crystal's structure and ground state.", "The crystal's relaxation began in space group C2/m with 6 atoms in the primitive cell, and ended within 0.03 Å of the higher symmetry of space group Immm.", "The crystal lies 54 meV per atom above another structure of this formula, one from the Materials Project in space group Pnma."]}, "run_times": {"this_property": ["r²SCAN relaxation in a fixed cell, 9 runs (12 atoms, 400 k-points, spin-polarised): from 58 s (2 steps) to 2.2 min (3 steps) on 16 vCPUs (Intel Xeon), summing to 12 min."]}}